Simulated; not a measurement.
{"formula": "PdCu4Si", "space_group": "C2/m", "property": "band gap", "method": {"name": "HSE06, without phonons or spin–orbit coupling", "program": "dft", "known_error": "In our tests HSE06 closed several narrow gaps, of up to 0.3 eV, and an optical one of 0.75 eV. A zero can also be false where the real crystal has a lower symmetry."}, "values": {"band_gap_eV": 0.0}, "structure": {"cell": {"a": 8.303, "b": 3.867, "c": 4.994, "beta": 114.04}, "sites": [["Pd", "2a", 0, 0, 0], ["Cu", "4i", 0.3136, 0, 0.6624], ["Cu", "4i", 0.3498, 0, 0.1881], ["Si", "2c", 0, 0, 0.5]], "relaxed_in": "r²SCAN", "starting_structure": "a calculated one from the Alexandria database"}, "ground_state": {"method": "r²SCAN", "program": "dft", "energy_above_hull_meV_per_atom": 64, "band_gap_eV": 0.0, "magnetic_order": "none"}, "run_times": {"this_property": ["HSE06 single point with band energies (6 atoms, 196 k-points, bands at 8 k-points): 15 s on 16 vCPUs (AMD EPYC)."]}}